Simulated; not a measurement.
{"formula": "SrMg2Ni9", "space_group": "R-3m", "property": "magnetic ground state among collinear orders", "method": {"name": "r²SCAN", "program": "dft", "known_error": "On metals of V to Ni other than oxides and halides in our tests, it told rightly whether a magnet has a net moment or is an antiferromagnet in 82 of 96, made strong magnets' net moments 14% too large on average, and gave moments to 13 of 22 that have no magnetic order. Its competing phases and elements may have used any of our builds. Put on one zero, their energies agreed within 0.13 meV per atom in nine of ten, but about one magnetic run in fifty ended in another state."}, "notes": ["The moments are spins alone, and a site's is that within a sphere whose radius is about 0.4 of its atom's shortest bond.", "A label such as Ni1 counts that element's sites, in the structure's order.", "Moments that are too large can reverse the polarisation's sign, as they do in iron.", "In our tests r²SCAN made most magnetic metals' net moments too large, a few by over half. A weak moment can be several times too large, and even a large one may not be real."], "caution": "Some of these results are doubtful; see the notes after them.", "values": {"magnetic_order": "ferromagnetic", "kind_of_order_is_decided_in_this_method": true, "net_moment_μB_per_formula_unit": 3.91, "magnetisation_T": 0.28, "site_moments_μB": {"Sr": -0.03, "Ni1": 0.41, "Ni2": 0.56, "Ni3": 0.51}, "spin_polarisation_at_fermi_level_percent": -53, "list_of_orders": [{"order": "parallel spins", "energy_meV_per_magnetic_atom": 0}, {"order": "spins opposed in none of the Ni3–Ni3 pairs at 2.42 Å and all at 3.98 Å (0.4 μB on only 7/9 of the Ni)", "energy_meV_per_magnetic_atom": 15.8}, {"order": "spins opposed in none of the Ni3–Ni3 pairs at 2.42 Å, half of the Ni2–Ni3 pairs at 2.44 Å and all of the Ni3–Ni3 pairs at 3.98 Å (0.3 μB on only 8/9 of the Ni)", "energy_meV_per_magnetic_atom": 18.0}]}, "structure": {"cell": {"a": 4.884, "c": 23.397}, "sites": [["Sr", "3a", 0, 0, 0], ["Mg", "6c", 0, 0, 0.1444], ["Ni", "3b", 0, 0, 0.5], ["Ni", "6c", 0, 0, 0.3337], ["Ni", "18h", 0.1651, 0.8349, 0.2483]], "relaxed_in": "r²SCAN", "starting_structure": "a calculated one, made by putting other elements into a structure from the Materials Project or the Crystallography Open Database and relaxing it with the learned potential PET-OMat"}, "ground_state": {"method": "r²SCAN", "program": "dft", "energy_above_hull_meV_per_atom": 33}, "notes_on_the_results": {"notes": ["By their coarse meshes of k-points, the list's energies can be several meV off.", "The polarisation is averaged over about 0.1 eV, and is negative since it favours the minority spin.", "This is the lowest state found from 14 collinear starts. The list's distances and energies, per Ni, are from rougher runs with fewer k-points, on the structure relaxed from parallel spins. With the two compared states relaxed and with the full k-points, the best other state lies 17.1 meV per Ni higher. The list leaves out further states, from +22 up."]}}